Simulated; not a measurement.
{"material": "amorphous SiO₂/largely crystalline HfO₂ with an oxide layer of 75% Sn and 25% Al", "family": "dipole layers between amorphous silica and largely crystalline hafnia", "design": {"dopant": "Sn", "codopant": "Al", "share": 25}, "added_cations_1e14_per_cm2": {"Al": 1.81, "Sn": 5.44}, "method": "Learned potentials made this structure. NEP89 quenched the two films, and PET-MAD relaxed them, and then, with every mass set to 25 u, melted the middle of the stack at 5000 K, held it at 3200 K for 4.5 ps, cooled it to 1400 K in 9 ps and then to 100 K, and relaxed it. r²SCAN at 500 eV (PAW, Γ point, dipole correction) then relaxed it for up to 12 steps, towards 0.12 eV/Å. Atoms tagged 0 stayed where the potentials put them, and those tagged 2 moved as one body. The undoped stacks' and crystalline oxides' values were calculated beforehand in the DFT code, with the same PAW files. A threshold shift is the vacuum step of a blank, which is the same stack with a layer of HfO₂, less this stack's.", "check_against_measurements": "This method missed its check: for six elements, differences between mean shifts were 0.32 V off, where 0.25 was allowed and predicting no change gives 0.44. That supports a large change's direction, and not its size. The other quantities are unchecked. Measured with Al alone, in other stacks: +40 mV for each 10¹⁴/cm² (Suarez-Segovia et al., IEEE Electron Device Letters), and +0.12 V for 0.56 nm of its oxide (Zheng et al., IEEE Transactions on Electron Devices, 2022). No measured shift was compared for Sn.", "limits": "There is no silicon channel, gate metal or fixed charge, and the layer was put at the interface by hand. The potentials have no explicit long-range electrostatics. PET-MAD's energies favour large dipoles more than r²SCAN's do, so it probably exaggerates differences between layers. The slab's free faces can set its gap. The melt's height is fixed by an assumed volume for each oxide, which the added thickness mostly repeats.", "note": "This is one small glass. Its step scatters from glass to glass by 0.6 to 1.2 V, depending on the layer, so only the mean of many is a prediction. A state's shares are as the DFT code divides it among the atoms, and another division would give other shares.", "zero_of_the_shifts": "The blank only adds HfO₂ to HfO₂, which should shift nothing, yet its vacuum step lies 0.26 ± 0.05 V from that of the stack with no layer, for an unknown cause. So the zero of these shifts is unsure by about that much, and those from the blank were mostly more negative than the measured ones.", "threshold_shift_of_all_cells_V": {"mean": 0.015, "standard_error": 0.067, "cells": 117, "mean_from_the_stack_with_no_layer": 0.282}, "r2SCAN": {"vacuum_step_hafnia_less_silica_eV": -1.398, "slab_gap_eV": 2.747, "highest_filled_state_shares": {"Si": 0.0, "O": 0.95, "Hf": 0.05, "Sn": 0.0, "Al": 0.0}, "lowest_empty_state_shares": {"Si": 0.01, "O": 0.57, "Hf": 0.09, "Sn": 0.32, "Al": 0.0}, "threshold_shift_V": -0.218, "largest_force_left_eV_per_angstrom": 0.079, "dopants": {"Al": {"effective_coordination_number": 3.92, "oxygen_bond_angstrom": 1.758, "share_of_its_oxygens_on_Si": 0.12, "share_of_its_oxygens_on_Hf": 0.62}, "Sn": {"effective_coordination_number": 4.9, "oxygen_bond_angstrom": 2.023, "share_of_its_oxygens_on_Si": 0.17, "share_of_its_oxygens_on_Hf": 0.75}}, "Si_O_Si_bridges": 45, "oxygens_on_one_Si": 6, "O_O_bonds": 0}, "structure_from_the_learned_potentials": {"cell_angstrom": [10.5, 10.5, 29.0], "elements": "Si O Si O O O O O O Si O O O O Si Si O Si O Si O O O O Si O Si Si O O Si O O Si Si Si O O O Si O Si O O O Si Si Si Si O O O O O O O O O O O Si Si O O Si O O Si O O O O Hf O O O O O O O O O O O Hf Hf Hf O Hf O O O O O Hf Hf O O Hf O Hf O O O Hf O O O O Hf Hf O O Hf O O O O Hf Hf O O Hf Hf O O Hf O O Hf O O O Hf Hf O O O Hf O Hf O Hf O O O Sn O O O O O Sn Sn Sn O Sn O O O Al O Al O O O Sn", "tags": "11101010110010101110000110000110000010011010110111100110111000100001110011112122211211121222111221212222121122212221211121121112211112211221222211111111111111111111111", "positions_angstrom": [[6.052, 9.93, 10.734], [9.167, 2.269, 12.012], [2.657, 8.533, 11.689], [9.895, 1.526, 6.146], [4.654, 3.042, 10.223], [2.95, 8.216, 5.424], [3.833, 7.66, 12.371], [3.954, 6.67, 8.848], [7.612, 3.246, 10.042], [9.971, 0.876, 11.899], [7.539, 0.433, 5.377], [5.524, 9.154, 5.348], [1.328, 7.574, 11.744], [8.316, 4.594, 7.789], [8.052, 8.913, 12.684], [4.426, 3.384, 8.671], [3.746, 2.142, 12.555], [7.246, 4.458, 9.002], [2.348, 2.032, 10.387], [0.412, 2.685, 6.688], [1.203, 8.597, 7.335], [1.874, 0.763, 8.313], [1.94, 2.366, 6.272], [7.409, 5.822, 9.909], [8.295, 6.002, 11.277], [10.326, 4.081, 6.124], [7.068, 9.426, 5.819], [8.041, 10.284, 8.418], [0.317, 2.795, 8.317], [5.517, 8.604, 9.956], [1.827, 0.251, 13.831], [9.375, 7.399, 7.369], [2.1, 6.208, 6.918], [9.219, 7.242, 5.752], [4.06, 9.236, 6.078], [2.875, 1.327, 7.123], [5.456, 3.07, 14.928], [3.12, 4.274, 8.343], [8.546, 5.795, 5.426], [7.838, 3.143, 11.656], [6.626, 9.575, 12.207], [1.636, 7.568, 6.145], [8.087, 7.451, 11.945], [5.764, 4.244, 8.318], [4.8, 0.5, 10.774], [3.877, 1.857, 10.996], [8.265, 1.59, 6.254], [4.187, 8.259, 9.117], [0.557, 6.857, 10.492], [0.072, 0.916, 10.372], [7.407, 10.345, 9.895], [0.289, 7.352, 5.219], [3.415, 0.221, 6.079], [9.894, 5.878, 10.981], [2.975, 8.808, 10.112], [9.588, 9.929, 8.082], [7.969, 4.691, 12.199], [2.483, 9.863, 12.639], [9.191, 9.974, 12.134], [7.849, 1.303, 7.833], [10.303, 8.498, 8.132], [2.657, 5.803, 8.392], [1.526, 6.001, 9.528], [7.112, 9.356, 7.451], [8.732, 4.411, 6.245], [4.313, 8.902, 7.629], [8.168, 8.371, 5.217], [1.093, 1.701, 9.376], [10.316, 6.609, 16.183], [10.428, 8.096, 9.669], [4.19, 2.051, 7.769], [7.878, 3.098, 5.752], [5.965, 5.089, 15.37], [9.304, 4.003, 18.38], [0.71, 5.787, 20.091], [2.615, 1.518, 14.715], [0.654, 4.234, 23.782], [7.8, 1.438, 15.254], [4.155, 4.235, 23.782], [0.655, 9.484, 23.782], [9.407, 1.825, 21.773], [4.101, 0.838, 20.079], [7.346, 3.911, 16.616], [7.655, 9.482, 23.782], [5.99, 1.692, 19.605], [1.18, 5.036, 15.67], [7.096, 7.616, 19.56], [4.156, 9.483, 23.782], [2.187, 7.012, 19.578], [5.906, 9.8, 21.962], [5.904, 1.827, 21.773], [9.406, 9.8, 21.962], [6.325, 1.073, 17.791], [7.758, 0.749, 20.179], [8.386, 7.557, 15.964], [2.404, 8.333, 23.353], [4.152, 7.043, 23.72], [0.829, 2.972, 19.643], [9.406, 3.083, 23.355], [5.27, 8.059, 18.996], [4.156, 5.668, 22.252], [7.657, 4.234, 23.783], [7.658, 7.041, 23.723], [4.157, 1.793, 23.729], [10.007, 9.801, 18.6], [2.405, 4.552, 21.964], [1.679, 0.082, 17.985], [5.526, 0.418, 14.428], [9.406, 4.547, 21.96], [5.906, 3.083, 23.356], [9.406, 8.332, 23.353], [3.044, 2.299, 17.841], [0.655, 7.041, 23.726], [4.157, 0.421, 22.257], [2.4, 7.079, 21.768], [3.54, 5.576, 19.603], [0.656, 1.792, 23.728], [6.716, 8.684, 16.599], [7.101, 4.668, 18.496], [1.12, 8.177, 16.53], [2.407, 1.83, 21.774], [5.282, 3.504, 18.899], [9.244, 2.215, 19.756], [2.405, 3.085, 23.357], [1.956, 6.994, 15.074], [0.741, 8.182, 18.667], [2.201, 1.432, 19.557], [5.907, 4.55, 21.964], [5.906, 7.076, 21.77], [3.712, 4.354, 17.963], [7.48, 5.765, 20.172], [5.333, 5.501, 17.338], [2.102, 4.766, 13.751], [7.657, 0.418, 22.255], [0.655, 5.67, 22.252], [0.446, 0.465, 20.128], [7.5, 3.147, 19.806], [7.656, 1.791, 23.724], [0.657, 0.42, 22.256], [4.346, 9.881, 16.686], [7.658, 5.667, 22.253], [9.409, 7.076, 21.77], [5.905, 8.333, 23.352], [2.407, 9.804, 21.965], [8.264, 8.692, 14.266], [6.683, 2.388, 12.457], [8.88, 2.652, 16.463], [8.497, 8.916, 19.356], [7.568, 6.067, 14.987], [1.678, 9.838, 15.225], [10.442, 3.508, 15.655], [1.6, 4.981, 17.717], [6.319, 0.063, 16.148], [4.803, 7.862, 17.099], [3.433, 6.486, 13.858], [2.859, 7.566, 17.619], [3.609, 3.372, 14.054], [9.382, 1.292, 17.91], [4.779, 5.045, 13.601], [7.669, 6.656, 17.839], [0.404, 4.524, 18.915], [0.565, 0.956, 13.136], [6.427, 1.854, 14.058], [4.815, 6.968, 15.305], [3.228, 4.304, 15.931], [9.792, 9.113, 16.703], [2.87, 0.68, 16.539]]}, "structure_after_r2SCAN": {"cell_angstrom": [10.5, 10.5, 29.0], "elements": "Si O Si O O O O O O Si O O O O Si Si O Si O Si O O O O Si O Si Si O O Si O O Si Si Si O O O Si O Si O O O Si Si Si Si O O O O O O O O O O O Si Si O O Si O O Si O O O O Hf O O O O O O O O O O O Hf Hf Hf O Hf O O O O O Hf Hf O O Hf O Hf O O O Hf O O O O Hf Hf O O Hf O O O O Hf Hf O O Hf Hf O O Hf O O Hf O O O Hf Hf O O O Hf O Hf O Hf O O O Sn O O O O O Sn Sn Sn O Sn O O O Al O Al O O O Sn", "tags": "11101010110010101110000110000110000010011010110111100110111000100001110011112122211211121222111221212222121122212221211121121112211112211221222211111111111111111111111", "positions_angstrom": [[6.004, 9.929, 10.666], [9.036, 2.192, 11.965], [2.609, 8.507, 11.606], [9.895, 1.526, 6.146], [4.609, 3.049, 10.228], [2.95, 8.216, 5.424], [3.773, 7.634, 12.294], [3.954, 6.67, 8.848], [7.571, 3.226, 10.007], [9.856, 0.819, 11.818], [7.539, 0.433, 5.377], [5.524, 9.154, 5.348], [1.306, 7.503, 11.722], [8.316, 4.594, 7.789], [7.938, 8.882, 12.594], [4.426, 3.384, 8.671], [3.708, 1.991, 12.503], [7.238, 4.449, 8.982], [2.294, 2.053, 10.371], [0.412, 2.685, 6.688], [1.203, 8.597, 7.335], [1.874, 0.763, 8.313], [1.94, 2.366, 6.272], [7.38, 5.81, 9.878], [8.255, 5.967, 11.244], [10.326, 4.081, 6.124], [7.068, 9.426, 5.819], [8.041, 10.284, 8.418], [0.317, 2.795, 8.317], [5.492, 8.577, 9.936], [1.682, 0.16, 13.716], [9.375, 7.399, 7.369], [2.1, 6.208, 6.918], [9.219, 7.242, 5.752], [4.06, 9.236, 6.078], [2.875, 1.327, 7.123], [5.13, 2.976, 14.787], [3.12, 4.274, 8.343], [8.546, 5.795, 5.426], [7.743, 3.111, 11.621], [6.53, 9.582, 12.149], [1.636, 7.568, 6.145], [8.02, 7.426, 11.867], [5.764, 4.244, 8.318], [4.752, 0.487, 10.641], [3.829, 1.824, 10.929], [8.265, 1.59, 6.254], [4.166, 8.253, 9.095], [0.522, 6.81, 10.465], [0.022, 0.896, 10.325], [7.382, 10.344, 9.88], [0.289, 7.352, 5.219], [3.415, 0.221, 6.079], [9.858, 5.841, 10.964], [2.922, 8.799, 10.04], [9.588, 9.929, 8.082], [7.936, 4.652, 12.159], [2.376, 9.846, 12.502], [9.112, 9.899, 12.046], [7.849, 1.303, 7.833], [10.303, 8.498, 8.132], [2.657, 5.803, 8.392], [1.512, 5.968, 9.519], [7.112, 9.356, 7.451], [8.732, 4.411, 6.245], [4.313, 8.902, 7.629], [8.168, 8.371, 5.217], [1.06, 1.692, 9.357], [10.025, 6.454, 15.941], [10.422, 8.074, 9.665], [4.19, 2.051, 7.769], [7.878, 3.098, 5.752], [5.673, 5.003, 15.142], [8.856, 3.792, 18.122], [0.178, 5.597, 19.838], [2.413, 1.414, 14.619], [0.089, 4.033, 23.538], [7.458, 1.309, 15.078], [3.59, 4.034, 23.538], [0.09, 9.283, 23.539], [8.842, 1.624, 21.529], [3.594, 0.659, 19.841], [7.0, 3.818, 16.354], [7.09, 9.282, 23.538], [5.49, 1.521, 19.366], [0.835, 4.887, 15.41], [6.832, 7.46, 19.285], [3.591, 9.282, 23.538], [1.696, 6.779, 19.355], [5.341, 9.6, 21.719], [5.338, 1.626, 21.529], [8.841, 9.599, 21.718], [5.829, 0.968, 17.525], [7.21, 0.547, 19.923], [8.118, 7.409, 15.782], [1.839, 8.132, 23.109], [3.587, 6.842, 23.476], [0.334, 2.805, 19.409], [8.841, 2.882, 23.111], [5.015, 7.918, 18.767], [3.591, 5.467, 22.008], [7.092, 4.033, 23.539], [7.093, 6.841, 23.479], [3.592, 1.592, 23.485], [9.695, 9.668, 18.272], [1.84, 4.351, 21.72], [1.301, -0.041, 17.762], [5.193, 0.304, 14.246], [8.841, 4.346, 21.716], [5.341, 2.882, 23.112], [8.841, 8.131, 23.11], [2.631, 2.19, 17.675], [0.09, 6.84, 23.483], [3.592, 0.22, 22.013], [1.834, 6.878, 21.525], [3.105, 5.38, 19.459], [0.091, 1.592, 23.484], [6.418, 8.517, 16.397], [6.688, 4.491, 18.27], [0.864, 8.019, 16.279], [1.842, 1.63, 21.53], [4.873, 3.356, 18.638], [8.747, 2.002, 19.526], [1.84, 2.884, 23.113], [1.649, 6.845, 14.811], [0.41, 8.031, 18.407], [1.709, 1.294, 19.356], [5.342, 4.35, 21.72], [5.341, 6.875, 21.527], [3.329, 4.25, 17.758], [6.976, 5.583, 19.93], [4.976, 5.389, 17.13], [1.808, 4.62, 13.509], [7.092, 0.217, 22.011], [0.09, 5.469, 22.009], [-0.053, 0.303, 19.884], [7.035, 2.96, 19.586], [7.09, 1.591, 23.481], [0.092, 0.219, 22.012], [4.034, 9.68, 16.488], [7.093, 5.466, 22.009], [8.844, 6.875, 21.527], [5.34, 8.132, 23.108], [1.842, 9.603, 21.721], [8.046, 8.65, 14.171], [6.542, 2.404, 12.391], [8.521, 2.54, 16.255], [8.193, 8.794, 19.026], [7.266, 5.99, 14.746], [1.502, 9.7, 15.056], [10.101, 3.357, 15.452], [1.189, 4.854, 17.51], [6.014, -0.116, 15.931], [4.48, 7.679, 16.907], [3.145, 6.362, 13.624], [2.544, 7.339, 17.416], [3.312, 3.272, 13.909], [8.947, 1.114, 17.656], [4.483, 4.92, 13.38], [7.382, 6.472, 17.612], [-0.048, 4.337, 18.646], [0.431, 0.896, 13.053], [6.08, 1.758, 13.902], [4.495, 6.831, 15.098], [2.85, 4.187, 15.738], [9.558, 8.968, 16.392], [2.626, 0.544, 16.431]]}, "run_times": ["melt and quench of 2 cells with the learned potential PET-MAD, 64 runs (167 atoms): 3,048 to 6,376 s each on 4 vCPUs (AMD EPYC, Intel Xeon).", "r²SCAN relaxation, 128 runs (167 atoms): 121 to 1,069 s each on 16 vCPUs (AMD EPYC, Intel Xeon).", "HSE06 single point, 2 runs (167 atoms): 649 to 962 s each on 16 vCPUs (Intel Xeon)."]}